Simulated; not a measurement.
{"formula": "Au3Bi2Sb", "space_group": "Cmcm", "property": "relaxed structure and formation energy", "method": {"name": "r²SCAN+rVV10", "program": "dft"}, "notes": ["A learned potential took the relaxation's first steps, and DFT finished it. No distortion of lower symmetry was looked for, except any that an order of spins or orbitals brings, so the crystal may be unstable against one.", "The values with spin–orbit coupling rest on a further run, with no atom moved. All the others leave it out. In our tests on four compounds of Pb, formation energies lay 0.12 eV per atom below measured enthalpies on average without the coupling, and 0.03 below with it.", "The hull is built from a list of measured and predicted phases of these elements, in the same method. Most of those were relaxed by a learned potential and then loosely by DFT, which in a few left the potential's cell as it was.", "In our tests the cohesive energies of 22 transition metals missed by 0.4 eV per atom on average, and a compound carries its elements' errors in proportion.", "Without spin–orbit coupling, which lowers free atoms of Tl, Pb, Bi and Po, the cohesive energy is too high.", "The states at the Fermi level are averaged over about 0.1 eV.", "A label such as Au1 counts that element's sites, in the structure's order.", "The formation energy is relative to fcc Au, rhombohedral Bi and rhombohedral Sb.", "Our list of phases has no other structure of this formula, so none was compared."], "structure": {"cell": {"a": 13.646, "b": 7.757, "c": 5.558}, "sites": [["Au", "4a", 0, 0, 0], ["Au", "8e", 0.3468, 0, 0], ["Bi", "8g", 0.1723, 0.1607, 0.25], ["Sb", "4c", 0, 0.6761, 0.25]], "relaxed_in": "r²SCAN+rVV10", "before_relaxation": {"source": "a calculated one from the Alexandria database", "space_group": "Cmcm", "cell": {"a": 13.829, "b": 7.875, "c": 5.654}, "sites": [["Au", "4a", 0, 0, 0], ["Au", "8e", 0.3462, 0, 0], ["Bi", "8g", 0.1719, 0.1593, 0.25], ["Sb", "4c", 0, 0.6743, 0.25]]}}, "values": {"formation_energy_eV_per_atom": 0.002, "energy_above_hull_meV_per_atom": 19, "cohesive_energy_eV_per_atom": 3.22, "band_gap_eV": 0.0, "states_at_fermi_level_per_eV_per_atom": 0.43, "unenhanced_sommerfeld_coefficient_mJ_per_K2_per_mol_of_atoms": 1.01, "density_g_per_cm3": 12.76, "volume_Å3_per_atom": 24.52, "magnetic_order": "none", "formation_energy_with_spin_orbit_eV_per_atom": 0.022, "band_gap_with_spin_orbit_eV": 0.0, "states_at_fermi_level_with_spin_orbit_per_eV_per_atom": 0.39, "dimensions_of_bonding": 3, "is_polar": false, "nearest_neighbours_Å": {"Au–Au": 2.78, "Au–Sb": 2.86, "Au–Bi": 2.99}, "neighbours": {"Au1": "2 Au at 2.78 Å, 2 Sb at 2.87 Å and 4 Bi at 3.00 Å", "Au2": "2 Au at 2.78 Å, 2 Sb at 2.86 Å and 4 Bi (2 at 2.99 and 2 at 3.02 Å)", "Bi": "6 Au (2 at 2.99, 2 at 3.00 and 2 at 3.02 Å)", "Sb": "6 Au (4 at 2.86 and 2 at 2.87 Å)"}, "shortest_distances_of_other_pairs_Å": {"Bi–Bi": 3.73, "Bi–Sb": 3.85, "Sb–Sb": 3.9}, "lowest_mixture_of_other_formulas": [{"formula": "AuBiSb", "space_group": "P2_13", "share_of_atoms": 0.5, "formation_energy_eV_per_atom": -0.033, "structure_is_from": "Alexandria"}, {"formula": "AuBi", "space_group": "P6_3/mmc", "share_of_atoms": 0.333, "formation_energy_eV_per_atom": -0.004, "structure_is_from": "Alexandria"}, {"formula": "Au", "share_of_atoms": 0.167}], "energy_above_that_mixture_meV_per_atom": 19}, "notes_on_the_results": {"notes": ["The relaxed crystal is itself among the listed phases, one from Alexandria.", "No lower state came from starting with parallel spins."], "on_the_method": {"known_error": "On compounds with a large volume per atom in our tests, it missed measured formation enthalpies by 0.06 eV per atom and volumes by 1.7% on average. Its competing phases and elements may have used any of our builds. Put on one zero, their energies agreed within 0.13 meV per atom in nine of ten, but about one magnetic run in fifty ended in another state."}}, "run_times": {"relaxation_and_ground_state": ["The learned potential PET-MAD, first guess at the structure, which DFT may not use (12 atoms): 15 s on 4 vCPUs (AMD EPYC).", "r²SCAN+rVV10 single point, 2 runs (12 atoms): 14 s (120 k-points, light settings) and 19 s (36 k-points, spin-polarised) on 4 vCPUs (AMD EPYC).", "r²SCAN+rVV10 single point, 3 runs (12 atoms): from 7 s (120 k-points, spin-polarised, light settings) to 12 s (320 k-points) on 16 vCPUs (AMD EPYC), summing to 27 s.", "r²SCAN+rVV10 relaxation (12 atoms, 120 k-points, 5 steps): 16 s on 16 vCPUs (AMD EPYC).", "r²SCAN+rVV10 single point with band energies (12 atoms, 175 k-points, bands at 137 k-points): 19 s on 16 vCPUs (AMD EPYC).", "r²SCAN+rVV10 single point with density of states (12 atoms, 90 k-points, 720-point k-mesh for the density of states): 19 s on 16 vCPUs (AMD EPYC).", "r²SCAN+rVV10+SOC single point with density of states (12 atoms, 90 k-points, 720-point k-mesh for the density of states): 46 s on 16 vCPUs (AMD EPYC).", "Together these used 37 vCPU-minutes."]}}